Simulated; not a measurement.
{"what": "the Ga 2p XPS line, atom by atom", "series": ["the Ga 2p line in this stack, by the atom's bonds and depth, with typical atoms of the commonest and the most unlike bondings", "the Ga 2p line of Ga in each bonding at an interface, from that of the GaAs there, by the stack"], "stack": "HfO₂ on GaAs(110)", "model": "The clean cell has 217 atoms and is 11.3 × 12.0 Å in the plane. It repeats 16 Å of GaAs and 11 Å of amorphous HfO₂, with no vacuum. The cell is a periodic stack of 16 Å of GaAs(110), at its own r²SCAN lattice in the plane, and 11 Å of amorphous HfO₂, of about 9.7 g/cm³. The channel's two faces have 10 As–Hf, 10 Ga–O, 2 Ga–H and 2 As–H bonds. The film has just enough oxygen to close every shell. The learned potentials NEP89 and PET-MAD melted the film and cooled it over about 160 ps, with restraints that kept the faces' chosen bonds, the layers and a small dipole, and kept it from crystallising. It was chosen from several such quenches for a clean gap and a weak field in the channel, in r²SCAN. r²SCAN made and undid 12 defects in it, to let it settle, and relaxed its atoms and its period. A real interface has many local structures, and this is only one model. Its faces' As was allowed to bond to the film's metal but not to O, which sets a large dipole. One As atom there is threefold. In HSE06 the film's bands, and probably its defects' levels with them, lie 1.1 eV lower against the channel than on a cation-terminated (001) face, and the barrier for electrons is 1.0 eV in place of 2.1.", "method": "XPS binding energies by ΔSCF in VASP 6.6.1, with plane waves to 420 eV and PAW potentials, in the screened hybrid HSE06, the meta-GGA r²SCAN and the GGA PBEsol, each self-consistent. A binding energy is the total energy with one core electron taken from one atom, less the ground state's, with the atoms held. The valence electrons relax about the hole. The hole is spherical and has no spin, and the other core electrons are frozen, so there are no multiplets, spin–orbit splittings, satellites or widths. The structures were relaxed beforehand in our DFT code's HSE06. The runs have the one k-point (¼, ¼, ¼). The electron leaves the cell, and the hole's periodic images are removed by this study's own solution of Komsa and Pasquarello's model, with the layers' calculated optical permittivities. That leaves a lone hole at its nearest interface, with the thick layer on each side going on for ever, and with any layer of under 8.5 Å between them as it is. No layer has free carriers. The PAW files are As_GW, Ga_d, H, Hf_sv_GW and O. VASP's warning from BRMIX comes once, as a charged cell's run starts from neutral atoms' densities, and is harmless there. Where mixing didn't settle, a run went on by direct minimisation, and any error from FEXCP is that first try's.", "known_errors": "Against measurements, this study's HSE06 values (r²SCAN's at metals) were off on average by 0.32 eV (28.4%) in 55 shifts of atoms at interfaces or defects (with the right sign in 50 of the 51 of 0.3 eV or more), 0.33 eV (12.1%) in 16 shifts between layers (with the right sign in 16 of the 16 of 0.3 eV or more) and 0.42 eV (42% of a typical shift of 1 eV) in 38 lines counted from another element's or from a metal's Fermi level. Our marks are 25% with nine right signs in ten for each of the first two groups, and 0.5 eV for the third. By those, the first misses. Without GeO₂'s values, whose miss led us to change Ge's PAW file, the first group was 0.29 eV (26.6%) off, and the first misses. 49 more measured values have no calculated one. A measured peak's assignment to a bonding is itself often inferred, and some were measured on another shell, as Ga's and Ge's 3d. Of the shifts in the first two groups, Ga's 6 were 0.39 eV (55%) off, too small. As a test of the frozen core, HSE06's shifts between gas molecules were set against all-electron ΔSCF in PySCF: Ga 2p was, on average over 2 shifts, 0.08 eV (5%) too large. In r²SCAN, a cell of twice the area moved six shifts in three clean stacks by up to 0.04 eV (4% of a shift of 1 eV), and a 4 × 4 mesh of k-points by up to 0.01. A shift between two layers includes this model's interface dipole. Its error can only be judged from the band offsets, which have the functional's own error too. In our DFT code's HSE06 its barrier for holes from GaAs into amorphous HfO₂, as a mean over its interfaces, is 0.92 eV (38%) over the median of 3 laboratories' measurements, which span 0.8 eV.", "conventions": "A shift is positive where the binding energy is higher, and counts from a layer's mean line in the clean stack: Ga 2p from that of the GaAs. A mean line is that of the layer's regular inner atoms, with their mean initial state and the mean screening of up to three of them. A shift's initial-state part is that of the core's Kohn–Sham level in the ground state, and its final-state part is the rest, which comes from how the hole is screened. Each binding energy is calculated as a difference from the same line in a gas. A shift uses no measured value. The valence edge of GaAs is its bulk's, at the layer's middle in the clean stack, in each functional's own bands, and a crystal's includes spin–orbit coupling. Its distance from this cell's last filled level is our DFT code's, with r²SCAN's for PBEsol. A measurement from the Fermi level is higher by that level's height over the edge. An IAO charge is an atom's charge in our DFT code's intrinsic atomic orbitals, in HSE06, without the hole. Atoms keep their numbers in the clean stack. A depth counts from the plane that divides two layers, which an interface's own atoms can lie on either side of. Interface 1 is the upper (110) face of GaAs under HfO₂. Interface 2 is the lower (110) face of GaAs under HfO₂.", "mean_lines": [{"line": "Ga 2p", "layer": "GaAs", "inner_atoms": 29, "of_which_a_hole_counts_in_the_mean": 1, "shift_eV": "the zero", "Ga 2p binding energy from the valence edge of GaAs, less that of gaseous GaCl₃ from the vacuum, eV": {"HSE06": -9.64, "r²SCAN": -9.39, "PBEsol": -9.11}, "standard_deviation_of_their_initial_state_shifts_in_PBEsol_eV": 0.05, "slope_of_the_layer's_initial_state_shifts_along_z_in_PBEsol_eV_per_nm": -0.11, "part of the line that is screening by the other layers, in the continuum model, eV": 0.02}], "atoms_with_a_hole": [{"atom": "Ga75", "place": "2.8 Å into the GaAs from interface 1", "bonds_angstrom": {"As77": 2.468, "As86": 2.484, "As74": 2.487, "As65": 2.49}, "iao_charge": 0.12, "Ga 2p shift, eV": {"HSE06": -0.01, "r²SCAN": -0.03, "PBEsol": -0.02}, "parts_of_PBEsol's_shift_eV": {"initial_state": -0.08, "final_state": 0.06}}, {"atom": "Ga96", "place": "1.0 Å into the GaAs from interface 1", "bonds_angstrom": {"H103": 1.565, "As80": 2.473, "As86": 2.478, "As89": 2.483}, "iao_charge": 0.05, "Ga 2p shift, eV": {"HSE06": -0.49, "r²SCAN": -0.45, "PBEsol": -0.43}, "parts_of_PBEsol's_shift_eV": {"initial_state": -0.53, "final_state": 0.1}}, {"atom": "Ga8", "place": "0.7 Å into the GaAs from interface 2", "bonds_angstrom": {"O107": 1.994, "As9": 2.453, "As7": 2.484, "As20": 2.631}, "iao_charge": 0.33, "Ga 2p shift, eV": {"HSE06": 0.41, "r²SCAN": 0.37, "PBEsol": 0.33}, "parts_of_PBEsol's_shift_eV": {"initial_state": 0.0, "final_state": 0.33}}, {"atom": "Ga42", "place": "7.1 Å into the GaAs from interface 2", "bonds_angstrom": {"As54": 2.445, "As47": 2.451, "As26": 2.452, "As44": 2.462}, "iao_charge": 0.08, "Ga 2p shift, eV": {"HSE06": 0.01, "r²SCAN": 0.01, "PBEsol": 0.01}, "parts_of_PBEsol's_shift_eV": {"initial_state": 0.01, "final_state": 0.0}}], "agreement_of_the_functionals_on_those_shifts": {"margin": 0.1, "all methods": {"on_each_atom's_sign": {"agree": 2, "disagree": 0, "too_close_to_tell": 2}, "on_each_pair's_order": {"agree": 5, "disagree": 0, "too_close_to_tell": 1}}, "r²SCAN against HSE06": {"on_each_atom's_sign": {"agree": 2, "disagree": 0, "too_close_to_tell": 2}, "on_each_pair's_order": {"agree": 5, "disagree": 0, "too_close_to_tell": 1}, "mean_difference": -0.005, "mean_absolute_difference_as_percent_of_the_mean_size": 10.9, "mean_absolute_difference_in_changes_between_atoms_as_percent_of_their_mean_size": 9.6}, "PBEsol against HSE06": {"on_each_atom's_sign": {"agree": 2, "disagree": 0, "too_close_to_tell": 2}, "on_each_pair's_order": {"agree": 5, "disagree": 0, "too_close_to_tell": 1}, "mean_difference": -0.0075, "mean_absolute_difference_as_percent_of_the_mean_size": 16.3, "mean_absolute_difference_in_changes_between_atoms_as_percent_of_their_mean_size": 15.8}}, "PBEsol's initial-state shifts of all the Ga atoms, with no hole": [{"layer": "GaAs", "bonded_to": "four As", "atoms": 36, "mean_eV": -0.01, "range_eV": [-0.13, 0.14]}, {"layer": "GaAs", "bonded_to": "three As and one H", "atoms": 2, "mean_eV": -0.42, "range_eV": [-0.53, -0.3]}, {"layer": "GaAs", "bonded_to": "three As and one O", "atoms": 10, "mean_eV": -0.08, "range_eV": [-0.46, 0.16]}], "median minutes for one hole on 32 CPUs, with each functional starting from the last one's orbitals": {"PBEsol": 8.0, "r²SCAN": 7.2, "HSE06": 46.1}, "run_times": ["single points of the ground state in VASP, in PBEsol, then r²SCAN, then HSE06 (217 atoms): 3,605 s on 32 vCPUs (AMD EPYC).", "single points with a core hole in VASP, in PBEsol, then r²SCAN, then HSE06, 4 runs (217 atoms): 2,921 to 5,247 s each on 32 vCPUs (AMD EPYC, Intel Xeon)."]}